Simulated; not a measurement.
{"formula": "FeSi", "space_group": "P2_13", "property": "relaxed structure and formation energy", "method": {"name": "r²SCAN", "program": "dft", "known_error": "On magnetic metals in our tests, it missed measured formation enthalpies by 0.08 eV per atom and volumes by 2% on average."}, "notes": ["A learned potential took the relaxation's first steps, and DFT finished it. No distortion of lower symmetry was looked for, except any that an order of spins or orbitals brings, so the crystal may be unstable against one.", "The hull is built from a list of measured and predicted phases of these elements, in the same method. Most of those were relaxed by a learned potential and then loosely by DFT, which in a few left the potential's cell as it was.", "In our tests the cohesive energies of 22 transition metals missed by 0.4 eV per atom on average, and a compound carries its elements' errors in proportion.", "The states at the Fermi level are averaged over about 0.1 eV.", "The formation energy is relative to ferromagnetic bcc Fe and diamond Si.", "r²SCAN puts the magnetic metals Cr, Fe and Co too low in energy beside many of their compounds, so one that has been made can seem unstable, most of all where that element is among its competing phases. In our tests, the formation energies of CoSb, Co₂P, Zr₂Co, HfCo₂, FeGe, FeSi and Cr₃Si lay about 0.1 to 0.2 eV per atom above measured ones, but those of Pt's alloys with Cr or Fe (CrPt₃, FePt, FePt₃ and Fe₃Pt) lay about as far below.", "r²SCAN can give a metal moments that are too large, or that the real one lacks, and can choose the wrong order."], "caution": "Some of these results are doubtful; see the notes after them.", "values": {"formation_energy_eV_per_atom": -0.277, "energy_above_hull_meV_per_atom": 0, "cohesive_energy_eV_per_atom": 4.94, "band_gap_eV": 0.0, "states_at_fermi_level_per_eV_per_atom": 0.33, "unenhanced_sommerfeld_coefficient_mJ_per_K2_per_mol_of_atoms": 0.77, "density_g_per_cm3": 6.35, "volume_Å3_per_atom": 10.98, "magnetic_order": "antiferromagnetic", "kind_of_order_is_decided_in_this_method": false, "net_moment_μB_per_formula_unit": 0.0, "dimensions_of_bonding": 3, "is_polar": false, "nearest_neighbours_Å": {"Fe–Si": 2.27}, "neighbours": {"Fe": "7 Si (1 at 2.27, 3 at 2.34 and 3 at 2.47 Å) and 6 Fe at 2.73 Å", "Si": "7 Fe (1 at 2.27, 3 at 2.34 and 3 at 2.47 Å)"}, "shortest_distances_of_other_pairs_Å": {"Si–Si": 2.75}, "lowest_mixture_of_other_formulas": [{"formula": "Fe5Si3", "space_group": "P6_3/mcm", "share_of_atoms": 0.571, "formation_energy_eV_per_atom": -0.239, "structure_is_from": "the Materials Project"}, {"formula": "FeSi2", "space_group": "Cmce", "share_of_atoms": 0.429, "formation_energy_eV_per_atom": -0.284, "structure_is_from": "the Materials Project"}], "energy_above_that_mixture_meV_per_atom": -18}, "measured": ["The measured enthalpy of formation is −0.407 eV per atom, at 298 K, by metal solution calorimetry, taken here to be of the form with space group P2_13 (quoted by Kolel-Veetil and Keller, Materials, 2010).", "The measured band gap is 0.0571 eV, from 67 to 150 K, from the activation of resistivity, on a single crystal, taken here to be of the form with space group P2_13 (Fang et al., arXiv:1804.02036, 2018).", "The measured least direct gap is 0.073 eV, at 7 K, by spectroscopic ellipsometry, on a single crystal (Menzel et al., arXiv:0901.1014, 2009).", "Measurements find no magnetic order, down to 1.8 K, by magnetic susceptibility and specific heat, on single crystals (Fang et al., arXiv:1804.02036, 2018).", "The measured bulk modulus is 178 GPa, by x-ray diffraction under pressure (Brazhkin et al., Journal of Experimental and Theoretical Physics Letters, 2016).", "The measured isotropic shear modulus is 116.5 GPa, by ultrasonic interferometry (Whitaker et al., American Mineralogist, 2009).", "The measured Debye temperature is 690 K, from the elastic constants, on a single crystal (Petrova et al., arXiv:0911.4016, 2009).", "The measured melting point is 1683 K (quoted by Wikipedia).", "The measured heat capacity is 24.09 J/(K·mol of atoms), at 298 K, by adiabatic calorimetry (Acker et al., Journal of Chemical Thermodynamics, 1999).", "The measured highest infrared-active phonon that isn't an LO mode is 454 cm⁻¹, the highest infrared-active mode, at 4 K, by infrared reflectivity, on a single crystal (Damascelli et al., arXiv:cond-mat/9706155, 1997).", "The measured isomer shift of its Fe atoms is 0.282 mm/s, against α-iron, by Mössbauer spectroscopy (quoted by Wright et al., arXiv:1604.08425, 2016).", "The measured quadrupole splitting of its Fe atoms is 0.744 mm/s, at 1.7 K, by Mössbauer spectroscopy, on a single crystal (Grefe et al., arXiv:2303.13999, 2023).", "The measured elastic constants are C₁₁ = 316.7 GPa, C₁₂ = 112.9 GPa and C₄₄ = 125.2 GPa, at 293 K, by ultrasonic pulse-echo, on a single crystal (Petrova et al., arXiv:0911.4016, 2009).", "Other published values of the elastic constants are C₁₁ = 346.3 GPa and C₄₄ = 139.2 GPa, at 6.5 K, by ultrasonic pulse-echo, on a single crystal (quoted by the paper “Thermodynamic, elastic, and electronic properties of substances with a chiral crystal structure: MnSi, FeSi, and CoSi”).", "A measured enthalpy of formation is usually for about 298 K, and from the elements in their standard states. It includes zero-point motion and the heat that the compound and its elements take up from 0 K, which a calculated formation energy leaves out.", "A measured gap includes the effects of vibrations and of spin–orbit coupling, which usually narrow it, and an optical one is lower again by the exciton's binding. Where the gap is indirect, a value that isn't said to be direct or indirect may be the lowest direct gap.", "Measured: Sommerfeld coefficient 2.55 mJ/(K²·mol of atoms) (cubic, linear term below 0.1 K, from defect-induced carriers).", "Measured: band gap 0.05 eV (B20, at low temperature, approximate).", "Measured: band gap 0.06 eV (B20, approximate value).", "Measured: density 6.1 g/cm³.", "Measured: density 6.16 g/cm³ (X-ray).", "Measured: formation enthalpy -80.33 kJ/mol (298 K).", "Measured: formation enthalpy -18.38 kcal/mol (298 K).", "Measured: formation enthalpy -78 kJ/mol.", "Measured on Fe50Si50 (phase not stated): saturation moment per atom 0.1 μB (5 K, disordered alloy, per Fe atom, magnetisation measurements)."], "structure": {"cell": {"a": 4.445}, "sites": [["Fe", "4a", 0.1109, 0.1109, 0.1109], ["Si", "4a", 0.4052, 0.4052, 0.4052]], "relaxed_in": "r²SCAN", "before_relaxation": {"source": "a calculated one from the Materials Project", "space_group": "P2_13", "cell": {"a": 4.402}, "sites": [["Fe", "4a", 0.1131, 0.1131, 0.1131], ["Si", "4a", 0.4087, 0.4087, 0.4087]]}}, "notes_on_the_results": {"notes": ["Another structure of this formula, one built by analogy with a form of RuSi, in space group Pm-3m, lies 7 meV per atom above the crystal.", "The relaxed crystal is itself among the listed phases, one from the Materials Project, and the Materials Project or the COD lists a sample in its space group.", "The magnetic order is undecided, since the lowest states are too close to rank with confidence.", "In its magnetic order, a distortion strains the crystal by up to 1.5% and shifts atoms by up to 0.05 Å, which is averaged out in the structure that is given."]}, "run_times": {"relaxation_and_ground_state": ["r²SCAN single point, 8 runs (8 atoms): from 3 s (500 k-points, light settings) to 42 s (1,024 k-points, spin-polarised) on 4 vCPUs, summing to 2.5 min.", "r²SCAN single point, 16 runs (spin-polarised): from 12 s (8 atoms, 432 k-points, light settings) to 2.6 min (16 atoms, 432 k-points, light settings) on 16 vCPUs, summing to 19 min.", "r²SCAN relaxation, 10 runs: from 19 s (8 atoms, 432 k-points, spin-polarised, 6 steps) to 6.3 min (16 atoms, 180 k-points, spin-polarised, 10 steps) on 16 vCPUs, summing to 28 min.", "r²SCAN relaxation (8 atoms, 432 k-points, 6 steps): 95 s on 4 vCPUs (Intel Xeon).", "r²SCAN single point with band energies (16 atoms, 512 k-points, bands at 372 k-points, spin-polarised): 1.8 min on 16 vCPUs (AMD EPYC).", "Together these used 13 vCPU-hours."]}}